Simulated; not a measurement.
{"formula": "Sr4Al6O12Se", "space_group": "I-43m", "property": "refractive index and optical absorption", "method": {"name": "r²SCAN by independent particles, moved to HSE06's gap, without excitons, local fields, phonons or spin–orbit coupling", "program": "dft", "known_error": "In our tests on 54 crystals with direct gaps over 1.2 eV, it missed the refractive index measured below the gap by 3% on average, while Abbe numbers were about a quarter too high, and absorption near the edge was often only half the measured."}, "notes": ["The remaining notes are on the crystal's structure and ground state.", "The gap in r²SCAN is typically 20 to 30% too narrow, by our tests."], "caution": "Some of these results are doubtful; see the notes after them.", "structure": {"cell": {"a": 9.319}, "sites": [["Sr", "8c", 0.1921, 0.1921, 0.1921], ["Al", "12d", 0.25, 0.5, 0], ["O", "24g", 0.1537, 0.1537, 0.453], ["Se", "2a", 0, 0, 0]], "relaxed_in": "r²SCAN", "starting_structure": "a calculated one from the Materials Project"}, "values": {"refractive_index_at_long_wavelengths": 1.66, "electronic_permittivity": 2.76, "refractive_index_at_589_nm": 1.69, "abbe_number": 30, "onset_of_direct_absorption_at_1_per_μm_eV": 4.15, "onset_above_band_gap_eV": 0.03, "onset_of_direct_absorption_at_10_per_μm_eV": 5.31, "direct_absorption_at_589_nm_per_μm": 0, "efficiency_of_an_ideal_solar_cell_0.5_μm_thick_by_direct_absorption_percent": 0.0}, "ground_state": {"method": "r²SCAN", "program": "dft", "energy_above_hull_meV_per_atom": 2, "magnetic_order": "none"}, "notes_on_the_results": {"notes": ["Every transition is moved up by 0.60 eV, which makes the least direct gap 4.12 eV, as in HSE06. That is also its band gap, to within 0.02 eV.", "The transition across r²SCAN's least direct gap, at Γ, is allowed: its Kane energy 2|p|²/m is 2.14 eV, as a mean over polarisations. That is summed over the 3 transitions within about 0.03 eV of the lowest.", "Up to 11 eV, the mean ε₂, smoothed, has peaks of 0.93 at 5.5 eV, 4.6 at 6.1 eV, 1.3 at 7.4 eV and 3.3 at 10.1 eV.", "Spin–orbit coupling, which is left out, narrows the band gap by 0.09 eV, and may move the onsets by as much.", "The onsets share the error of HSE06's gap. In our tests on crystals other than halides to which it gave 4 to 6 eV, HSE06 missed 14 measured band gaps by 0.4 eV on average, nearly always too narrow, and 28 edges of absorption by as much, either way."]}, "run_times": {"this_property": ["HSE06 single point with band energies (23 atoms, 3×3×3 k-mesh, bands at 3 k-points): 33 s on 16 vCPUs (AMD EPYC).", "r²SCAN single point with independent-particle optics, 2 runs (23 atoms, 4×4×4 k-mesh): 22 s (1 k-point for the optics, 64 empty bands) and 3.8 min (101 empty bands) on 4 vCPUs (AMD EPYC).", "Together these used 25 vCPU-minutes."]}}